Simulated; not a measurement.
{"formula": "La5Ga2Te2", "space_group": "Cmce", "property": "magnetic ground state among collinear orders", "method": {"name": "r²SCAN+rVV10", "program": "dft", "known_error": "On metals with no moment on V to Ni or in an f shell in our tests, it told rightly whether a magnet has a net moment or is an antiferromagnet in 4 of 7, gave moments to 7 of 18 that have no magnetic order, and made weak magnets' moments several times too large. Its competing phases and elements may have used any of our builds. Put on one zero, their energies agreed within 0.13 meV per atom in nine of ten, but about one magnetic run in fifty ended in another state."}, "notes": ["The moments are spins alone, and a site's is that within a sphere whose radius is about 0.4 of its atom's shortest bond.", "A label such as La1 counts that element's sites, in the structure's order.", "The values with spin–orbit coupling rest on a further run, with no atom moved and the spins started along c. All the others leave it out.", "The polarisation is averaged over about 0.1 eV.", "r²SCAN+rVV10 can give a metal moments that are too large, or that the real one lacks, and can choose the wrong order."], "caution": "Some of these results are doubtful; see the notes after them.", "values": {"magnetic_order": "ferromagnetic", "kind_of_order_is_decided_in_this_method": true, "net_moment_μB_per_formula_unit": 2.96, "magnetisation_T": 0.12, "site_moments_μB": {"La1": 0.44, "La2": 0.22, "Ga": -0.03}, "spin_polarisation_at_fermi_level_percent": 43, "with_spin_orbit": {"sizes_of_spin_moments_μB": {"La": {"from": 0.22, "to": 0.45}}, "net_spin_moment_μB_per_formula_unit": 3.01}, "without_it_on_the_same_k_points": {"sizes_of_spin_moments_μB": {"La": {"from": 0.22, "to": 0.45}}, "net_spin_moment_μB_per_formula_unit": 3.02}, "list_of_orders": [{"order": "parallel spins", "energy_meV_per_magnetic_atom": 0}, {"order": "spins opposed in all of the La2–La2 pairs at 4.12 Å, none of the La1–La1 pairs at 5.91 Å, all of the La1–La2 pairs at 6.31 Å and all of the La2–La2 pairs at 6.40 Å", "energy_meV_per_magnetic_atom": 12.3}, {"order": "spins opposed in none of the La2–La2 pairs at 4.12 Å, half of the La1–La1 pairs at 5.91 Å and none of the La1–La2 pairs at 6.31 Å (0.3 μB on only 3/5 of the La)", "energy_meV_per_magnetic_atom": 61}]}, "structure": {"cell": {"a": 16.098, "b": 8.388, "c": 8.325}, "sites": [["La", "4a", 0, 0, 0], ["La", "16g", 0.1289, 0.1726, 0.3293], ["Ga", "8f", 0, 0.116, 0.6165], ["Te", "8d", 0.2054, 0, 0]], "relaxed_in": "r²SCAN+rVV10", "starting_structure": "a calculated one from the Alexandria database"}, "ground_state": {"method": "r²SCAN+rVV10", "program": "dft", "energy_above_hull_meV_per_atom": 19}, "notes_on_the_results": {"notes": ["By their coarse meshes of k-points, the list's energies can be several meV off.", "The pairs that Te bridges at over 140° are La–Te–La at 6.31 Å (143°) and 6.40 Å (146°).", "This is the lowest state found from 81 collinear starts. The list's distances and energies, per magnetic atom, are from rougher runs with fewer k-points, on the structure relaxed from parallel spins. With the two compared states relaxed and with the full k-points, the best other state lies 9.0 meV per magnetic atom higher. Most of the moment lies outside the spheres of the atoms that count as magnetic, so these energies aren't couplings between those atoms' spins. The list leaves out further states, from +100 up. The atoms that count as magnetic here are 1/5 of the La."]}}